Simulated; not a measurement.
{"formula": "TiTa2Nb", "space_group": "F-43m", "property": "optical response and colour of a metal", "method": {"name": "r²SCAN", "program": "dft", "known_error": "In our tests on 21 metals, its reflectance near 633 nm missed the measured one by 4 percentage points in the median, but by 19 to 28 in copper, TiN and AuAl₂, and in an earlier test by 38 in VN."}, "notes": ["The spectrum is that of independent particles, without local fields or spin–orbit coupling. The free electrons' damping isn't calculated, but taken as 0.1 eV. The transitions between bands are smeared by 0.1 eV, and their lifetimes, which would smooth peaks and dips, are left out.", "A reflectance is a flat surface's at normal incidence, and the colour is that of its mirror reflection in daylight. They and ε are means over polarisations. The film is free-standing and has that mean ε, and the sunlight is AM1.5G. The sphere is far smaller than the wavelength, and a value for a range is a mean over photon energy. The dip is the lowest clear local minimum from 390 to 750 nm, and its place is only rough.", "These are the figures of the magnetic order that is given, and can change much with that order. The plasma energy and colour can be far off if the moments are false.", "The lowest plasmon is taken as the first energy at which ε₁ rises through zero with an ε₂ under 2, or under 5 if that zero is sharp. The strongest peak of energy loss can lie far higher. Over 8 eV ε₁ often grazes zero, so the plasmon can be many eV wide, and another zero could have counted. Its energy hasn't been tested against measurement.", "The remaining notes are on the crystal's structure and ground state.", "r²SCAN can give a metal moments that are too large, or that the real one lacks, and can choose the wrong order."], "values": {"unscreened_plasma_energy_of_free_electrons_eV": 7.1, "lowest_plasmon_eV": 13.84, "interband_onset_eV": null, "reflectance_percent": {"450 nm": 47, "550 nm": 44, "633 nm": 49, "650 nm": 52}, "permittivity_at_633_nm": {"ε1": -2.3, "ε2": 11}, "dip_in_reflectance": {"wavelength_nm": 550, "reflectance_percent": 44}, "interband_ε2": {"0.5 eV": 53, "0.75 eV": 41, "1 eV": 23, "1.25 eV": 17, "1.5 eV": 12, "2 eV": 11, "3 eV": 17, "5 eV": 20}, "plasmonic_quality_−ε1/ε2_at_633_nm": 0.21, "colour_CIELAB": {"L*": 73, "a*": 4, "b*": -2, "C*": 5}, "sunlight_absorbed_by_an_opaque_piece_percent": 35, "daylight_through_a_10_nm_film_percent": 34, "absorption_of_a_small_sphere_in_water_um2_per_um3": {"400 to 700 nm": 16, "700 to 1350 nm": 4.9}, "mean_interband_ε2_from_800_to_2500_nm": 27}, "structure": {"cell": {"a": 6.587}, "sites": [["Ti", "4a", 0, 0, 0], ["Ta", "4b", 0.5, 0.5, 0.5], ["Ta", "4c", 0.25, 0.25, 0.25], ["Nb", "4d", 0.75, 0.75, 0.75]], "relaxed_in": "r²SCAN", "starting_structure": "a calculated one from the Open Quantum Materials Database"}, "ground_state": {"method": "r²SCAN", "program": "dft", "energy_above_hull_meV_per_atom": 59, "magnetic_order": "ferromagnetic"}, "notes_on_the_results": {"notes": ["The mean ε₁ first rises through zero at 2.08 eV, but with an ε₂ of 12 that is too damped to count as a plasmon. The lowest zero that is sharp, or has little loss, is the plasmon at 13.84 eV.", "Up to 8 eV, the mean ε₂ of the transitions between bands has local peaks of 17 at 3.0 eV and 20 at 5.0 eV. It is already over 1 at 0.3 eV, the lowest energy that is looked at, so no onset is given. A clear window, in which it stays under 1 just above the plasmon, is looked for only where the plasmon lies under 5 eV.", "Between 0.5 and 5 eV, a small sphere of it in water absorbs with its most prominent peak at 3.96 eV, where its cross-section for each volume is 30 μm² per μm³ and ε is 1.0 + 12i. The sphere's plasmon needs ε₁ near −3.5 and a small ε₂."]}, "run_times": {"this_property": ["r²SCAN single point with independent-particle optics (4 atoms, 16×16×16 k-mesh, 70 bands, k·p interpolation between the k-points, spin-polarised): 93 s on 4 vCPUs (AMD EPYC)."]}}